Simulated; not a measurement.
{"formula": "SrSc2O4", "space_group": "Cmcm", "property": "large polarons", "method": {"name": "r²SCAN, by Fröhlich's model and Feynman's solution of it, from the band masses, the Born charges and the vibrations at Γ", "program": "dft", "known_error": "In our tests on six simple semiconductors and halides, the electrons' coupling lay within 20% of the value that follows from measurements in five (listed by Devreese, arXiv:cond-mat/0004497) and was half of it in CuCl (whose measured phonon we took from memory), and holes, edges of d or f bands and compounds of Pb, Bi or Po weren't tested."}, "notes": ["Masses are in electron masses, at the polar phonons' energy from each band edge, and α is the Fröhlich coupling. The model leaves out short-range forces, which can trap a carrier whatever its α.", "Here k is in the reciprocal vectors of the cell that is given.", "The remaining notes are on the crystal's structure and ground state.", "The gap in r²SCAN is typically 20 to 30% too narrow, by our tests."], "caution": "The crystal's structure or ground state is in some doubt; see the notes after the results.", "values": {"electron_frohlich_coupling": 2.34, "electron_polaron_binding_meV": 181, "electron_polaron_mass_m_e": 1.3, "hole_frohlich_coupling": 5.19, "hole_polaron_binding_meV": 421, "hole_polaron_mass_m_e": null, "mean_longitudinal_polar_phonon_meV": 75}, "structure": {"cell": {"a": 3.179, "b": 10.447, "c": 10.6}, "sites": [["Sr", "4c", 0, 0.1115, 0.25], ["Sc", "8f", 0, 0.3649, 0.0706], ["O", "4a", 0, 0, 0], ["O", "4c", 0, 0.4355, 0.25], ["O", "8f", 0, 0.2629, 0.6045]], "relaxed_in": "r²SCAN", "starting_structure": "a calculated one from the Materials Project"}, "ground_state": {"method": "r²SCAN", "program": "dft", "energy_above_hull_meV_per_atom": 32, "magnetic_order": "none"}, "notes_on_the_results": {"notes": ["ε∞ is 4.20 and ε₀ is 20.8, and 1/ε∞ − 1/ε₀, as a mean over directions, is 0.189. The longitudinal polar modes that screen most lie between 71 and 86 meV.", "Electrons, at the zone-boundary point k = (0, 1, 0): the conductivity mass is 0.80, and α uses ⟨√m⟩² = 0.83. Summed over the polar modes, α is 2.34, and with a mean phonon of 75 meV the length √(ħ/2mω) is 7.8 Å. The polaron is bound by 181 meV, and its mass is 1.3. By direction and band, the masses run from about 0.51 to 1.6 or more, so one mass stands for them only roughly.", "Holes, at Γ: the conductivity mass is 3.7, and α uses ⟨√m⟩² = 4.1. Summed over the polar modes, α is 5.19, and with a mean phonon of 75 meV the length √(ħ/2mω) is 3.5 Å. The polaron is bound by 421 meV, and its mass is 25. With the band's anisotropy, the coupling adds to the polaron's mass, to first order, as α = 7.22 would in a round band. By direction and band, the masses run from about 0.60 to 14 or more, so one mass stands for them only roughly. The polaron's mass counts as no value, since at so strong a coupling it rises steeply with any error in α, and the carrier may trap itself. Many carriers would lie further from the edge than the band was followed, so the conductivity mass and the polaron's mass are rough. Another valley at a point near k = (0, 1, 0.42), 0.06 eV further from the gap, is left out.", "Each band within 0.12 eV of an edge is calculated out to 0.4 Å⁻¹ from it, and interpolated smoothly between the calculated directions. The conductivity mass is from the carriers' mean squared speed in those bands, by Boltzmann's weights. Their kT is set to two fifths of the phonons' energy, so that a parabolic band's current would be carried at that energy.", "For the coupling and the range of masses, a band is taken as a parabola in each direction, which understates α and the polaron's mass where it flattens further out. Where it doesn't reach the phonons' energy, the parabola is fitted where it comes nearest to that, and is rough. In the coupling, a split-off band counts by its Boltzmann factor at 300 K, or is left out if it's over 0.04 eV away and flat in some direction. A polaron's mass is the conductivity mass times the factor that Feynman's whole solution gives for the ellipsoid that best fits its band.", "The remaining notes are on the crystal's structure and ground state.", "The crystal lies 32 meV per atom above another structure of this formula, one from the Materials Project in space group Pnma."]}, "run_times": {"this_property": ["r²SCAN DFPT Γ-point phonons, permittivity and Born charges with their ground state (14 atoms, 80 k-points, further k-points of its own for the field's response): 27 s on 16 vCPUs (AMD EPYC).", "r²SCAN single point with band energies, 5 runs (14 atoms, 80 k-points): from 9 s (bands at 11 k-points) to 17 s (bands at 56 k-points) on 4 vCPUs (AMD EPYC), summing to 60 s.", "r²SCAN single point with band energies, 3 runs (14 atoms, 80 k-points): from 19 s (bands at 10 k-points) to 27 s (bands at 7 k-points) on 4 vCPUs (Intel Xeon), summing to 69 s.", "Together these used 16 vCPU-minutes."]}}